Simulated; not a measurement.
{"formula": "BaV2TeO8", "space_group": "C2/m", "property": "band gap", "method": {"name": "HSE06, without phonons or spin–orbit coupling, but for the values that name the coupling", "program": "dft", "known_error": "In our tests on 25 oxides of early transition metals to which it gave 2 to 4 eV, HSE06 missed the measured gap, mostly an edge of absorption, by 0.4 eV on average, and was usually too wide."}, "notes": ["The change that spin–orbit coupling makes to the gap is from HSE06 made self-consistent with it.", "Coordinates of k are in the reciprocal axes of the conventional cell."], "caution": "The crystal's structure or ground state is in some doubt; see the notes after the results.", "values": {"band_gap_eV": 2.54, "gap_type": "indirect", "valence_top_at": "Γ", "conduction_bottom_at": "zone-boundary point k = (1, 0, 0)", "least_direct_gap_eV": 2.92, "least_direct_gap_at": "zone-boundary point k = (1, 0, −0.5)", "band_gap_with_spin_orbit_eV": 2.49, "least_direct_gap_with_spin_orbit_eV": 2.87}, "structure": {"cell": {"a": 8.724, "b": 5.764, "c": 7.901, "beta": 93.76}, "sites": [["Ba", "2a", 0, 0, 0], ["V", "4i", 0.3766, 0, 0.7177], ["Te", "2c", 0, 0, 0.5], ["O", "4i", 0.2395, 0, 0.553], ["O", "4i", 0.3037, 0, 0.9058], ["O", "8j", 0.0133, 0.2479, 0.2973]], "relaxed_in": "r²SCAN", "starting_structure": "a calculated one from the Alexandria database"}, "ground_state": {"method": "r²SCAN", "program": "dft", "energy_above_hull_meV_per_atom": 63, "band_gap_eV": 1.78, "band_gap_with_spin_orbit_eV": 1.75, "magnetic_order": "none"}, "notes_on_the_results": {"notes": ["The remaining notes are on the crystal's structure and ground state.", "Another structure of this formula, a measured one (COD 2014795) in space group P2_1/c, lies 60 meV per atom below the crystal."]}, "run_times": {"this_property": ["HSE06 single point with band energies (12 atoms, 48 k-points, bands at 6 k-points): 18 s on 16 vCPUs (AMD EPYC).", "HSE06 single point (12 atoms, 24 k-points): 9 s on 16 vCPUs (AMD EPYC).", "HSE06+SOC single point (12 atoms, 24 k-points): 46 s on 16 vCPUs (AMD EPYC).", "Together these used 19 vCPU-minutes."]}}